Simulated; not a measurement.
{"material": "amorphous SiO₂/largely crystalline HfO₂ with an oxide layer of 50% Ba and 50% Y", "family": "dipole layers between amorphous silica and largely crystalline hafnia", "design": {"dopant": "Y", "codopant": "Ba", "share": 50}, "added_cations_1e14_per_cm2": {"Ba": 3.63, "Y": 3.63}, "method": "Learned potentials made this structure. NEP89 quenched the two films, and PET-MAD relaxed them, and then, with every mass set to 25 u, melted the middle of the stack at 5000 K, held it at 3200 K for 4.5 ps, cooled it to 1400 K in 9 ps and then to 100 K, and relaxed it. r²SCAN at 500 eV (PAW, Γ point, dipole correction) then relaxed it for up to 12 steps, towards 0.12 eV/Å. Atoms tagged 0 stayed where the potentials put them, and those tagged 2 moved as one body. The undoped stacks' and crystalline oxides' values were calculated beforehand in the DFT code, with the same PAW files. A threshold shift is the vacuum step of a blank, which is the same stack with a layer of HfO₂, less this stack's.", "check_against_measurements": "This method missed its check: for six elements, differences between mean shifts were 0.32 V off, where 0.25 was allowed and predicting no change gives 0.44. That supports a large change's direction, and not its size. The other quantities are unchecked. No measured shift was compared for Ba. Measured with Y alone, in other stacks: −0.14 V for 0.1 nm of its oxide, and −0.22 V for 0.7 nm (Zheng et al., IEEE Transactions on Electron Devices, 2022).", "limits": "There is no silicon channel, gate metal or fixed charge, and the layer was put at the interface by hand. The potentials have no explicit long-range electrostatics. PET-MAD's energies favour large dipoles more than r²SCAN's do, so it probably exaggerates differences between layers. The slab's free faces can set its gap. The melt's height is fixed by an assumed volume for each oxide, which the added thickness mostly repeats.", "note": "This is one small glass. Its step scatters from glass to glass by 0.6 to 1.2 V, depending on the layer, so only the mean of many is a prediction. A state's shares are as the DFT code divides it among the atoms, and another division would give other shares.", "zero_of_the_shifts": "The blank only adds HfO₂ to HfO₂, which should shift nothing, yet its vacuum step lies 0.26 ± 0.05 V from that of the stack with no layer, for an unknown cause. So the zero of these shifts is unsure by about that much, and those from the blank were mostly more negative than the measured ones.", "threshold_shift_of_all_cells_V": {"mean": -1.091, "standard_error": 0.063, "cells": 128, "mean_from_the_stack_with_no_layer": -0.827}, "r2SCAN": {"vacuum_step_hafnia_less_silica_eV": -0.399, "slab_gap_eV": 4.358, "highest_filled_state_shares": {"O": 0.96, "Si": 0.0, "Hf": 0.04, "Ba": 0.0, "Y": 0.0}, "lowest_empty_state_shares": {"O": 0.66, "Si": 0.22, "Hf": 0.03, "Ba": 0.05, "Y": 0.04}, "threshold_shift_V": -0.655, "largest_force_left_eV_per_angstrom": 0.077, "dopants": {"Ba": {"effective_coordination_number": 6.03, "oxygen_bond_angstrom": 2.78, "share_of_its_oxygens_on_Si": 0.62, "share_of_its_oxygens_on_Hf": 0.42}, "Y": {"effective_coordination_number": 4.97, "oxygen_bond_angstrom": 2.247, "share_of_its_oxygens_on_Si": 0.5, "share_of_its_oxygens_on_Hf": 0.5}}, "Si_O_Si_bridges": 41, "oxygens_on_one_Si": 14, "O_O_bonds": 0}, "structure_from_the_learned_potentials": {"cell_angstrom": [10.5, 10.5, 30.0], "elements": "O Si O O O Si Si Si Si O O Si O O Si O O Si O O O Si O O O O O Si Si Si O O O O O Si O Si O Si O O O Si Si O O O Si Si O O Si O Si O O O O O O Si O O Si O O O O O O Si Hf O O Hf O Hf O Hf O O Hf O Hf O O O O O Hf Hf Hf O O Hf O O O Hf O Hf O Hf O O O O Hf Hf Hf Hf O Hf O O O Hf O O O O O Hf O Hf O O O O Hf O O O O Hf O O O O O Hf O O O O O O Ba O Y O O Ba Y Y O Ba O Y Ba O", "tags": "000101101000011110101101111000110100010111000001100111101000011001010111222211211122221111112221221122221111221112222112212122111112211121222211111111111111111111", "positions_angstrom": [[9.705, 2.914, 5.578], [5.353, 4.503, 6.988], [2.316, 9.972, 6.102], [6.241, 3.934, 10.986], [0.91, 6.389, 7.918], [9.498, 6.095, 12.285], [4.014, 2.138, 11.644], [0.956, 6.766, 6.319], [8.982, 8.65, 16.08], [6.154, 0.969, 8.184], [7.594, 1.298, 6.016], [10.492, 2.656, 8.728], [0.578, 3.699, 7.632], [7.837, 8.748, 10.204], [5.305, 3.977, 12.321], [1.635, 7.326, 10.347], [2.062, 10.072, 10.627], [9.18, 1.547, 6.354], [4.311, 1.716, 10.112], [6.654, 5.392, 6.609], [5.614, 5.197, 13.258], [2.46, 10.155, 12.231], [1.204, 1.643, 9.106], [1.213, 9.998, 13.256], [6.767, 9.374, 12.435], [5.358, 2.297, 12.649], [8.82, 4.891, 13.064], [7.882, 5.614, 7.614], [3.874, 9.891, 6.639], [2.011, 6.292, 9.104], [8.965, 6.408, 10.742], [6.38, 6.412, 10.222], [5.508, 2.968, 6.471], [0.617, 5.624, 12.197], [10.183, 0.298, 6.005], [0.75, 9.684, 6.568], [4.953, 0.424, 5.936], [7.823, 7.188, 9.899], [9.308, 1.839, 7.953], [1.967, 6.15, 11.451], [10.042, 0.07, 10.362], [3.723, 3.75, 11.808], [0.666, 5.363, 5.496], [6.073, 1.426, 6.618], [3.725, 6.947, 6.801], [9.153, 5.271, 6.77], [5.13, 4.514, 8.61], [2.174, 5.046, 10.145], [7.222, 9.902, 18.042], [10.303, 4.247, 6.311], [4.221, 5.457, 6.344], [9.708, 2.72, 10.234], [0.961, 0.069, 9.557], [9.593, 7.481, 13.074], [6.311, 4.834, 9.69], [3.804, 10.355, 8.203], [9.268, 1.264, 12.509], [2.442, 7.147, 5.865], [4.506, 8.368, 6.564], [0.769, 9.697, 8.201], [0.193, 8.203, 6.102], [6.886, 9.862, 10.912], [5.455, 9.902, 10.159], [7.91, 7.113, 8.265], [4.909, 0.551, 9.153], [10.482, 8.948, 15.479], [7.689, 4.542, 8.836], [3.055, 6.489, 12.551], [3.37, 6.848, 8.398], [2.844, 1.298, 12.342], [6.012, 9.96, 16.975], [9.094, 1.295, 10.911], [0.874, 6.736, 24.066], [0.866, 2.733, 22.498], [0.874, 5.259, 22.682], [4.372, 1.482, 24.078], [8.134, 3.938, 18.492], [2.87, 10.444, 19.067], [2.624, 5.585, 24.498], [0.752, 2.957, 20.404], [3.767, 9.343, 12.654], [2.935, 0.923, 17.177], [6.122, 4.145, 22.972], [6.124, 0.333, 24.504], [0.871, 1.478, 24.078], [7.87, 0.012, 22.684], [2.762, 6.646, 20.096], [2.594, 3.839, 20.859], [0.995, 6.675, 18.233], [10.132, 4.495, 16.143], [4.551, 8.264, 16.66], [4.397, 3.036, 20.401], [7.873, 6.734, 24.068], [4.369, 7.982, 22.49], [0.872, 0.014, 22.676], [8.016, 2.915, 20.101], [2.621, 2.775, 24.452], [7.868, 2.735, 22.492], [5.458, 7.682, 14.98], [9.951, 0.195, 19.009], [6.125, 8.025, 24.446], [7.872, 1.483, 24.076], [4.373, 0.01, 22.689], [2.622, 4.143, 22.976], [9.545, 4.073, 20.864], [4.369, 1.459, 19.248], [0.882, 4.028, 18.672], [6.078, 9.088, 20.948], [6.122, 9.396, 22.974], [9.622, 9.399, 22.962], [0.778, 3.03, 16.704], [2.638, 5.449, 18.434], [5.978, 6.53, 20.34], [4.373, 6.729, 24.073], [2.616, 8.028, 24.443], [9.615, 2.779, 24.454], [7.868, 7.984, 22.483], [0.817, 7.87, 20.029], [8.794, 9.658, 17.4], [9.624, 5.59, 24.496], [4.372, 5.258, 22.683], [4.282, 4.102, 18.72], [9.623, 8.03, 24.433], [4.455, 7.849, 20.409], [4.369, 2.731, 22.493], [2.621, 9.396, 22.968], [2.637, 3.88, 16.738], [7.702, 0.662, 18.971], [6.218, 3.62, 20.825], [7.112, 8.423, 18.686], [7.571, 7.654, 20.431], [9.624, 0.335, 24.494], [6.123, 5.583, 24.496], [9.452, 6.869, 19.94], [0.068, 1.265, 17.385], [4.122, 2.588, 17.277], [2.618, 0.333, 24.497], [4.152, 8.864, 18.668], [7.872, 5.262, 22.681], [0.875, 7.984, 22.479], [6.119, 2.776, 24.447], [9.621, 4.147, 22.977], [8.081, 9.358, 14.933], [9.816, 9.31, 20.622], [1.087, 9.373, 18.621], [1.178, 2.069, 15.022], [1.525, 1.237, 19.792], [2.683, 9.235, 20.804], [5.945, 0.39, 14.545], [3.654, 6.524, 17.131], [1.486, 0.034, 15.711], [5.499, 2.602, 16.004], [9.615, 1.677, 20.281], [7.389, 5.019, 15.218], [9.47, 9.559, 13.267], [5.003, 7.553, 12.936], [3.028, 8.973, 15.747], [0.55, 3.075, 12.876], [8.812, 7.091, 16.48], [9.564, 5.572, 18.117], [1.415, 6.799, 15.167], [7.565, 0.831, 10.626]]}, "structure_after_r2SCAN": {"cell_angstrom": [10.5, 10.5, 30.0], "elements": "O Si O O O Si Si Si Si O O Si O O Si O O Si O O O Si O O O O O Si Si Si O O O O O Si O Si O Si O O O Si Si O O O Si Si O O Si O Si O O O O O O Si O O Si O O O O O O Si Hf O O Hf O Hf O Hf O O Hf O Hf O O O O O Hf Hf Hf O O Hf O O O Hf O Hf O Hf O O O O Hf Hf Hf Hf O Hf O O O Hf O O O O O Hf O Hf O O O O Hf O O O O Hf O O O O O Hf O O O O O O Ba O Y O O Ba Y Y O Ba O Y Ba O", "tags": "000101101000011110101101111000110100010111000001100111101000011001010111222211211122221111112221221122221111221112222112212122111112211121222211111111111111111111", "positions_angstrom": [[9.705, 2.914, 5.578], [5.353, 4.503, 6.988], [2.316, 9.972, 6.102], [6.28, 3.986, 11.004], [0.91, 6.389, 7.918], [9.461, 6.182, 12.295], [4.006, 2.236, 11.592], [0.956, 6.766, 6.319], [8.947, 8.887, 16.057], [6.154, 0.969, 8.184], [7.594, 1.298, 6.016], [10.492, 2.656, 8.728], [0.578, 3.699, 7.632], [7.828, 8.78, 10.168], [5.303, 4.07, 12.31], [1.638, 7.38, 10.3], [2.055, 10.093, 10.623], [9.18, 1.547, 6.354], [4.333, 1.748, 10.084], [6.654, 5.392, 6.609], [5.59, 5.303, 13.238], [2.452, 10.267, 12.221], [1.204, 1.643, 9.106], [1.199, 10.13, 13.232], [6.756, 9.41, 12.406], [5.321, 2.391, 12.63], [8.804, 4.951, 13.039], [7.882, 5.614, 7.614], [3.874, 9.891, 6.639], [2.011, 6.292, 9.104], [8.959, 6.449, 10.733], [6.37, 6.438, 10.188], [5.508, 2.968, 6.471], [0.599, 5.779, 12.235], [10.183, 0.298, 6.005], [0.75, 9.684, 6.568], [4.953, 0.424, 5.936], [7.815, 7.215, 9.89], [9.308, 1.839, 7.953], [1.941, 6.251, 11.452], [10.029, 0.108, 10.365], [3.748, 3.853, 11.717], [0.666, 5.363, 5.496], [6.073, 1.426, 6.618], [3.725, 6.947, 6.801], [9.153, 5.271, 6.77], [5.13, 4.514, 8.61], [2.113, 5.08, 10.182], [7.184, 10.253, 17.928], [10.303, 4.247, 6.311], [4.221, 5.457, 6.344], [9.699, 2.753, 10.208], [0.949, 0.074, 9.559], [9.489, 7.583, 13.058], [6.316, 4.853, 9.688], [3.804, 10.355, 8.203], [9.232, 1.349, 12.489], [2.442, 7.147, 5.865], [4.506, 8.368, 6.564], [0.769, 9.697, 8.201], [0.193, 8.203, 6.102], [6.885, 9.885, 10.888], [5.447, 9.903, 10.151], [7.91, 7.113, 8.265], [4.909, 0.551, 9.153], [10.444, 9.156, 15.434], [7.689, 4.542, 8.836], [3.05, 6.607, 12.522], [3.37, 6.848, 8.398], [2.803, 1.419, 12.262], [5.98, 10.319, 16.859], [9.073, 1.337, 10.896], [0.85, 7.206, 23.924], [0.842, 3.204, 22.356], [0.85, 5.729, 22.54], [4.348, 1.952, 23.936], [8.074, 4.298, 18.329], [2.848, 10.861, 18.943], [2.6, 6.055, 24.356], [0.724, 3.344, 20.28], [3.773, 9.485, 12.646], [2.875, 1.339, 17.061], [6.097, 4.615, 22.83], [6.1, 0.804, 24.363], [0.846, 1.949, 23.936], [7.846, 0.482, 22.542], [2.728, 7.083, 20.025], [2.571, 4.302, 20.677], [0.979, 7.035, 18.161], [10.152, 4.837, 16.035], [4.53, 8.575, 16.612], [4.375, 3.442, 20.257], [7.848, 7.205, 23.927], [4.345, 8.452, 22.349], [0.848, 0.484, 22.535], [7.984, 3.346, 19.983], [2.597, 3.246, 24.31], [7.843, 3.205, 22.35], [5.415, 7.912, 14.941], [9.898, 0.589, 18.889], [6.1, 8.495, 24.304], [7.847, 1.953, 23.934], [4.349, 0.48, 22.547], [2.598, 4.613, 22.834], [9.523, 4.517, 20.687], [4.34, 1.853, 19.133], [0.883, 4.378, 18.534], [6.06, 9.532, 20.802], [6.098, 9.867, 22.832], [9.597, 9.87, 22.82], [0.79, 3.368, 16.572], [2.602, 5.804, 18.443], [5.942, 6.949, 20.266], [4.349, 7.2, 23.931], [2.592, 8.498, 24.301], [9.59, 3.249, 24.312], [7.844, 8.455, 22.342], [0.795, 8.292, 19.904], [8.768, 9.966, 17.318], [9.599, 6.06, 24.354], [4.347, 5.729, 22.541], [4.274, 4.48, 18.567], [9.598, 8.5, 24.291], [4.437, 8.285, 20.298], [4.345, 3.201, 22.351], [2.597, 9.866, 22.826], [2.622, 4.263, 16.567], [7.672, 1.023, 18.83], [6.184, 4.053, 20.678], [7.029, 8.771, 18.556], [7.537, 8.067, 20.316], [9.599, 0.805, 24.352], [6.098, 6.053, 24.355], [9.424, 7.302, 19.825], [0.02, 1.623, 17.262], [4.098, 2.975, 17.123], [2.593, 0.803, 24.355], [4.122, 9.28, 18.556], [7.848, 5.732, 22.539], [0.85, 8.454, 22.338], [6.095, 3.246, 24.305], [9.596, 4.617, 22.835], [8.047, 9.548, 14.885], [9.802, 9.741, 20.504], [1.062, 9.774, 18.476], [1.164, 2.328, 14.92], [1.488, 1.631, 19.684], [2.668, 9.685, 20.678], [5.922, 0.546, 14.436], [3.615, 6.88, 17.131], [1.413, 0.308, 15.702], [5.491, 2.958, 15.861], [9.571, 2.103, 20.134], [7.376, 5.152, 15.263], [9.47, 9.668, 13.261], [5.004, 7.679, 12.916], [3.026, 9.32, 15.711], [0.533, 3.198, 12.755], [8.75, 7.353, 16.496], [9.565, 5.906, 18.074], [1.441, 7.006, 15.156], [7.553, 0.857, 10.596]]}, "run_times": ["melt and quench of 2 cells with the learned potential PET-MAD, 64 runs (162 atoms): 2,029 to 4,530 s each on 4 vCPUs (AMD EPYC, Intel Xeon).", "r²SCAN relaxation, 128 runs (162 atoms): 105 to 1,453 s each on 16 vCPUs (AMD EPYC, Intel Xeon).", "HSE06 single point, 4 runs (162 atoms): 361 to 460 s each on 16 vCPUs (AMD EPYC)."]}